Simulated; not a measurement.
{"formula": "LaMg8Ag4", "space_group": "I4/mmm", "property": "plasma frequency and Fermi velocity", "method": {"name": "r²SCAN", "program": "The DFT code and BoltzTraP2 26.3.1", "known_error": "In our tests on 28 metals, its plasma frequencies missed the measured ones by 13% in the median and were mostly too high, most of all in the magnets Fe and FeSn, at 1.7 and 2.6 times the measured."}, "notes": ["BoltzTraP2 interpolated the bands from 3534 irreducible k-points. The sums over the Fermi surface are at 300 K, without spin–orbit coupling. The plasma frequency is Drude's, unscreened. All electrons are taken to have one mean free path λ, which isn't calculated. Correlations that make electrons heavier are left out."], "values": {"plasma_frequency_eV": 4.2, "rms_fermi_velocity_1e5_m_per_s": 5.06, "resistivity_times_mean_free_path_1e-16_ohm_m2": 15.7, "lowest_plasma_frequency_eV": 3.99, "highest_plasma_frequency_eV": 4.58, "resistivity_times_mean_free_path_along_best_axis_1e-16_ohm_m2": 14.7, "resistivity_times_mean_free_path_along_worst_axis_1e-16_ohm_m2": 16.2}, "structure": {"cell": {"a": 9.9, "c": 5.616}, "sites": [["La", "2a", 0, 0, 0], ["Mg", "8i", 0.3459, 0, 0], ["Mg", "8j", 0.2828, 0.5, 0], ["Ag", "8f", 0.25, 0.25, 0.25]], "relaxed_in": "r²SCAN", "starting_structure": "a calculated one from the Alexandria database"}, "ground_state": {"method": "r²SCAN", "program": "dft", "energy_above_hull_meV_per_atom": 2, "magnetic_order": "none"}, "notes_on_the_results": {"notes": ["The plasma frequency is 3.99 eV in the ab plane and 4.58 along c, with a root mean square of 4.20. On their own k-mesh, these sums have 0.56 states per eV and atom at the Fermi level.", "The resistivity times λ is 16.2 × 10⁻¹⁶ Ω m² in the ab plane and 14.7 along c, with a harmonic mean of 15.7."]}, "run_times": {"this_property": ["r²SCAN single point with band energies (13 atoms, 160 k-points, bands at 42 k-points): 18 s on 4 vCPUs (AMD EPYC).", "r²SCAN single point with band energies, 12 runs (13 atoms, 160 k-points): from 9 s (bands at 84 k-points) to 46 s (bands at 1,178 k-points) on 16 vCPUs (AMD EPYC), summing to 5.9 min.", "BoltzTraP2, band interpolation and Boltzmann transport, 5 runs (13 atoms, 8 bands): from 4 s (42 irreducible k-points) to 15 s (1,292 irreducible k-points) on 4 vCPUs (AMD EPYC), summing to 37 s.", "BoltzTraP2, band interpolation and Boltzmann transport (13 atoms, 8 bands, 3,534 irreducible k-points): 55 s on 32 vCPUs (Intel Xeon).", "Together these used 2.1 vCPU-hours."]}}